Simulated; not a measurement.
{"formula": "YFeNi4", "space_group": "P-6m2", "property": "optical response and colour of a metal", "method": {"name": "r²SCAN", "program": "dft", "known_error": "In our tests on 21 metals, its reflectance near 633 nm missed the measured one by 4 percentage points in the median, but by 19 to 28 in copper, TiN and AuAl₂, and in an earlier test by 38 in VN."}, "notes": ["The spectrum is that of independent particles, without local fields or spin–orbit coupling. The free electrons' damping isn't calculated, but taken as 0.1 eV. The transitions between bands are smeared by 0.1 eV, and their lifetimes, which would smooth peaks and dips, are left out.", "A reflectance is a flat surface's at normal incidence, and the colour is that of its mirror reflection in daylight. They and ε are means over polarisations. The film is free-standing and has that mean ε, and the sunlight is AM1.5G. The sphere is far smaller than the wavelength, and a value for a range is a mean over photon energy.", "These are the figures of the magnetic order that is given, and can change much with that order. The plasma energy and colour can be far off if the moments are false.", "The lowest plasmon is taken as the first energy at which ε₁ rises through zero with an ε₂ under 2, or under 5 if that zero is sharp. The strongest peak of energy loss can lie far higher. Over 8 eV ε₁ often grazes zero, so the plasmon can be many eV wide, and another zero could have counted. Its energy hasn't been tested against measurement.", "The remaining notes are on the crystal's structure and ground state.", "r²SCAN puts the magnetic metals Cr, Fe and Co too low in energy beside many of their compounds, so one that has been made can seem unstable, most of all where that element is among its competing phases.", "r²SCAN can give a metal moments that are too large, or that the real one lacks, and can choose the wrong order."], "structure": {"cell": {"a": 4.942, "c": 3.874}, "sites": [["Y", "1a", 0, 0, 0], ["Fe", "1c", "1/3", "2/3", 0], ["Ni", "1e", "2/3", "1/3", 0], ["Ni", "3k", 0.5015, 0.4985, 0.5]], "relaxed_in": "r²SCAN", "starting_structure": "a calculated one from the Materials Project"}, "values": {"unscreened_plasma_energy_of_free_electrons_eV": 3.81, "least_unscreened_plasma_energy_over_polarisations_eV": 3.64, "polarisation_of_plasmon_and_onset": "along c", "lowest_plasmon_eV": 12.87, "interband_onset_eV": null, "reflectance_percent": {"450 nm": 59, "550 nm": 62, "633 nm": 63, "650 nm": 63}, "permittivity_at_633_nm": {"ε1": -6.6, "ε2": 24}, "interband_ε2": {"0.5 eV": 66, "0.75 eV": 63, "1 eV": 54, "1.25 eV": 43, "1.5 eV": 30, "2 eV": 24, "3 eV": 13, "5 eV": 5.6}, "plasmonic_quality_−ε1/ε2_at_633_nm": 0.27, "colour_CIELAB": {"L*": 83, "a*": 0, "b*": 2, "C*": 2}, "sunlight_absorbed_by_an_opaque_piece_percent": 35, "daylight_through_a_10_nm_film_percent": 20, "width_of_hyperbolic_range_eV": 0.0, "absorption_of_a_small_sphere_in_water_um2_per_um3": {"400 to 700 nm": 15, "700 to 1350 nm": 3.9}, "mean_interband_ε2_from_800_to_2500_nm": 51}, "ground_state": {"method": "r²SCAN", "program": "dft", "energy_above_hull_meV_per_atom": 56, "magnetic_order": "ferromagnetic"}, "notes_on_the_results": {"notes": ["The free electrons' plasma energy is 3.81 eV (3.6 across c and 4.1 along c). The plasmon is given for light polarised along c, where the crystal conducts best. That polarisation's ε₁ first rises through zero at 0.57 eV, but with an ε₂ of 97 that is too damped to count as a plasmon. The lowest zero that is sharp, or has little loss, is the plasmon at 12.87 eV.", "For light polarised along c, the ε₂ of the transitions between bands is already over 1 at 0.3 eV, the lowest energy that is looked at, so no onset is given. A clear window, in which it stays under 1 just above the plasmon, is looked for only where the plasmon lies under 5 eV.", "At 633 nm, depending on the polarisation, it reflects 60% across c and 67% along c, a contrast of 7 points.", "The absorption of a small sphere of it in water has no strong, clear peak between 0.5 and 5 eV, but rises to 93 μm² per μm³ by 5 eV. The sphere's plasmon needs ε₁ near −3.5 and a small ε₂.", "From 0.68 eV to 1.01 eV, ε₁ is negative for one polarisation and positive for another. But to count as hyperbolic it has to be larger in size than ε₂ in both, and no such range is 0.05 eV wide. Within that stretch it comes nearest at 0.88 eV, where ε is 2.5 + 52i across c and −16 + 75i along c.", "The remaining notes are on the crystal's structure and ground state.", "The crystal lies 56 meV per atom above another structure of this formula, one built by analogy with a form of YNi₄Si, in space group Cmmm."]}, "run_times": {"this_property": ["r²SCAN single point with independent-particle optics (6 atoms, 1,300 k-points, 110 bands, k·p interpolation between the k-points, spin-polarised): 5.8 min on 4 vCPUs (Intel Xeon)."]}}